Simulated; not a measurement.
{"formula": "TiN", "space_group": "Fm-3m", "property": "dilute substitutional solute", "of": {"solute": "Co"}, "method": {"name": "r²SCAN supercell, relaxed in a fixed cell and corrected for its strain", "program": "dft", "known_error": "In pure non-magnetic metals, plain r²SCAN missed 22 measured heats of solution by 0.13 eV on average and up to 0.5, 32 changes of volume by 0.6 Å³ and up to 3.8, with transition metals' the worst, and 18 bindings with a vacancy by 0.07 eV and up to 0.2, and all three heats at saturation were 0.3 to 0.7 eV too high; no compound was checked."}, "notes": ["One atom of Co took the place of one of Ti or N in a supercell of 72 atoms that repeats every 9.5 Å, and the atoms were relaxed in the fixed cell. Each of two unlike sites was calculated.", "No site between the atoms was calculated. Each relaxation kept its starting symmetry, so a lower form with less would have been missed. Zero-point motion and the entropy of vibrations are left out."], "values": {"replaces": "Ti", "heat_of_solution_from_its_element_eV": 0.94, "chemical_potential_of_the_replaced_atom_for_that_heat_from_its_element_eV": -2.86, "heat_of_solution_at_saturation_eV": 0.94, "change_of_volume_Å3_per_solute_atom": -0.6, "solute_moment_μB": 2.0}, "structure": {"cell": {"a": 4.232}, "sites": [["Ti", "4a", 0, 0, 0], ["N", "4b", 0.5, 0.5, 0.5]], "relaxed_in": "r²SCAN", "starting_structure": "a measured one from the Crystallography Open Database"}, "ground_state": {"method": "r²SCAN", "program": "dft", "energy_above_hull_meV_per_atom": 0, "magnetic_order": "none"}, "notes_on_the_results": {"notes": ["Its heat of solution on Ti is 0.94 eV, counted from ferromagnetic fcc Co (space group Fm-3m, lower in r²SCAN than its usual form). That is for the growth of the host that favours the solute most, with a chemical potential, counted from the element at 0 K, of −2.86 eV for Ti, in equilibrium with N₂ gas at 1000 K and 1 bar. It would be 3.22 eV on N, in the growth that favours each. So those differences aren't site preferences. In a growth in which the host is poorest in Ti, the Co prefers the site of Ti to that of N by 4.17 eV. In a growth in which the host is poorest in N, the Co prefers the site of Ti to that of N by 0.39 eV. None of the compounds of Co that were calculated would form first in that growth, so the heat at saturation is the same. The higher that is, the less dissolves. r²SCAN puts the magnetic metal Co too low in energy beside many of its compounds, so a heat that is counted from it may be some tenths of an eV too high, above all where the solute loses its moment.", "Relaxing moves the nearest atoms: 6 N by 0.05 Å outwards on average. By the cell's stress and the host's bulk modulus, each atom of Co would shrink the crystal by 0.6 Å³, or 6% of a mean atom's volume. The Co has a moment of 2.00 μB. A real solute's may fluctuate or be screened, which this calculation can't show, and its size and heat depend on it. The cell has a net moment of 2.48 μB, along the solute's."]}, "run_times": {"this_property": ["Choice of a supercell: 6 s on 16 vCPUs (Intel Xeon).", "r²SCAN single point, 3 runs (2 atoms, 7,776 k-points): 40 to 46 s each on 4 vCPUs (Intel Xeon), summing to 2.1 min.", "r²SCAN single point, 4 runs (72 atoms): from 24 s (3×3×3 k-mesh, spin-polarised) to 2.5 min (6×6×6 k-mesh, spin-polarised) on 16 vCPUs (AMD EPYC), summing to 4.8 min.", "r²SCAN relaxation in a fixed cell, 7 runs (72 atoms, 3×3×3 k-mesh): from 20 s (5 steps) to 51 s (spin-polarised, 6 steps) on 16 vCPUs, summing to 4.0 min.", "Together these used 2.5 vCPU-hours.", "Its runs, timed or not, include those on the perfect crystal, but not any shared ones behind its elements' energies and its competing phases."]}}